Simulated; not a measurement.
{"formula": "Ca6AgAl", "space_group": "I4/mmm", "property": "Bader charges", "method": {"name": "r²SCAN, with Bader's analysis of the density", "program": "our DFT code", "known_error": "In our tests on over 100 crystals, our DFT code's and VASP's mean charges of an element differed by 0.01 e in the median, and by about 0.3 e at most, in perchlorates, where our DFT code's match a calculation with all the electrons."}, "notes": ["Sites are numbered by element in the order of the structure's list, and are given only where an element's atoms differ by 0.05 e or more.", "A Bader charge is not an oxidation state: in a salt it's usually smaller, and in an alloy it also counts how the atoms share the space.", "Our own script averages the atoms' charges, and gives any maximum of the density on a bond between two like atoms of a non-metal or metalloid to those atoms.", "Electrons between the atoms, as in an electride, count as an atom's unless the density has a maximum there."], "values": {"mean_charges_e": {"Ca": 0.69, "Ag": -1.87, "Al": -2.26}, "charges_of_unlike_sites_e": {"Ca1": -0.3, "Ca2": 1.18}, "mean_basin_volumes_Å3": {"Ca": 29.1, "Ag": 45.8, "Al": 52.5}}, "structure": {"cell": {"a": 5.39, "c": 18.795}, "sites": [["Ca", "4e", 0, 0, 0.2526], ["Ca", "8g", 0, 0.5, 0.0935], ["Ag", "2a", 0, 0, 0], ["Al", "2b", 0, 0, 0.5]], "relaxed_in": "r²SCAN", "starting_structure": "a calculated one from the Alexandria database"}, "ground_state": {"method": "r²SCAN", "program": "our DFT code", "energy_above_hull_meV_per_atom": 55, "magnetic_order": "none"}, "run_times": {"this_property": ["Our DFT code, r²SCAN single point with Bader charges (8 atoms, 392 k-points): 16 s on 4 vCPUs (AMD EPYC)."]}}